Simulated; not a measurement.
{"formula": "C12H10Co2O11S2", "space_group": "C2/c", "property": "Bader charges", "method": {"name": "r²SCAN+rVV10, with Bader's analysis of the density", "program": "our DFT code", "known_error": "In our tests on over 100 crystals, our DFT code's and VASP's mean charges of an element differed by 0.01 e in the median, and by about 0.3 e at most, in perchlorates, where our DFT code's match a calculation with all the electrons."}, "notes": ["Sites are numbered by element in the order of the structure's list, and are given only where an element's atoms differ by 0.05 e or more.", "A Bader charge is not an oxidation state: in a salt it's usually smaller, and in an alloy it also counts how the atoms share the space.", "Our own script averages the atoms' charges, and gives any maximum of the density on a bond between two like atoms of a non-metal or metalloid to those atoms.", "The remaining notes are on the crystal's structure and ground state.", "Without a U, the gap in r²SCAN+rVV10 of a compound with moments on an open d shell can be several times too narrow.", "r²SCAN+rVV10 can choose the wrong magnetic order, or give one to a crystal that really has none."], "caution": "The crystal's structure or ground state is in some doubt; see the notes after the results.", "values": {"mean_charges_e": {"Co": 1.47, "H": 0.43, "C": 0.49, "O": -1.26, "S": 0.36}, "charges_of_unlike_sites_e": {"H1": 0.62, "H2": 0.65, "H3": 0.65, "H4": 0.11, "H5": 0.12, "C1": 1.72, "C2": 1.68, "C3": -0.23, "C4": -0.23, "C5": 0.02, "C6": 0.0}, "mean_basin_volumes_Å3": {"Co": 9.1, "H": 3.6, "C": 8.8, "O": 15.5, "S": 22.2}}, "structure": {"cell": {"a": 19.679, "b": 7.397, "c": 10.599, "beta": 102.58}, "sites": [["Co", "8f", 0.0069, 0.1764, 0.0841], ["H", "8f", 0.0302, 0.3154, 0.6449], ["H", "8f", 0.0344, 0.4396, 0.917], ["H", "8f", 0.041, 0.0637, 0.759], ["H", "8f", 0.1787, 0.4516, 0.0301], ["H", "8f", 0.1838, 0.0794, 0.9328], ["C", "8f", 0.1088, 0.3466, 0.3075], ["C", "8f", 0.1198, 0.0929, 0.6229], ["C", "8f", 0.1818, 0.3995, 0.3558], ["C", "8f", 0.1915, 0.0753, 0.6091], ["C", "8f", 0.2102, 0.4943, 0.467], ["C", "8f", 0.2171, 0.0101, 0.0131], ["O", "4e", 0, 0.0186, 0.25], ["O", "8f", 0.0136, 0.3194, 0.919], ["O", "8f", 0.0684, 0.3563, 0.3863], ["O", "8f", 0.0718, 0.023, 0.5329], ["O", "8f", 0.0919, 0.2918, 0.1924], ["O", "8f", 0.1077, 0.1723, 0.7205], ["S", "8f", 0.2438, 0.3288, 0.2759]], "relaxed_in": "r²SCAN+rVV10", "starting_structure": "a measured one from the Crystallography Open Database"}, "ground_state": {"method": "r²SCAN+rVV10", "program": "our DFT code", "energy_above_hull_meV_per_atom": 159, "magnetic_order": "ferromagnetic", "kind_of_order_is_decided_in_this_method": false}, "notes_on_the_results": {"notes": ["The remaining notes are on the crystal's structure and ground state.", "The magnetic order is undecided, since the lowest states are too close to rank with confidence."]}, "run_times": {"this_property": ["Our DFT code, r²SCAN+rVV10 single point with Bader charges (74 atoms, 72 k-points, spin-polarised): 3.9 min on 16 vCPUs (AMD EPYC)."]}}